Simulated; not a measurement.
{"step": "SiI2OC(CH3)(CHC(CH3)(O))* → SiIOC(CH3)(CHC(CH3)(O))* + I*", "face": "NiSi(111)", "about": "Part of a network of reactions for the thermal atomic layer deposition of NiSi on itself. The slab was cut from the crystal at rev-vdW-DF2's lattice (a = 5.156, b = 3.364, c = 5.600 Å), and is 8.2 Å thick, with its lowest 57% of atoms held and Ni and Si outermost. In rev-vdW-DF2 it had the lowest surface energy, by only 1 to 3%, of 39 endings of 9 low-index faces that aren't polar, each in its smallest cell, at chemical potentials midway between those of the film's equilibria with its two neighbouring solids. In rev-vdW-DF2's tests of this slab with Cl, CO and an adatom, a finer k-mesh than the energies' moved an energy of adsorption by up to 0.01 eV (0.8%), a wider cell (where the site was the same) by 0.009 eV (0.7%), and more held layers by 0.03 eV (2.3%), where the percentages are of those energies' mean size.", "method": "Plane-wave PAW DFT in our DFT code. rev-vdW-DF2 made the structures and vibrations, from starts that learned potentials proposed, and r²SCAN+rVV10, optB88-vdW and RPBE are single points on those structures. optB88-vdW is close kin to rev-vdW-DF2, so their agreement shows little, and RPBE has no dispersion, so it binds large fragments too weakly. A star marks what is adsorbed. Each fragment is alone in its cell on a clean face, where a film that grows is crowded and rough. Energies are electronic, with no zero-point energy unless they say so. The slab is Ni56Si64, with its lowest 68 atoms held, in a cell of 1.54 nm² by 25 Å, with a dipole correction. Its k-mesh is 2×2 shifted for structures and 3×3 shifted for energies, which are extrapolated from a Gaussian smearing of 0.2 eV. Each energy had a search for lower electronic states. rev-vdW-DF2's also tested for a magnet, and the other methods have spin only where it found one. Wavenumbers are with the slab held still, so by the reduced mass the stretch of a bond to one of its atoms is too low, by up to about half where that atom is much the lighter. Reactants and products are each at their lowest found, and apart, from runs that aren't among those timed here. Atoms count as bonded within 1.22 times the sum of their covalent radii plus 0.1 Å, and hollows of different stacking aren't told apart.", "search": "The learned potential PET-MAD began 18 scans and 40 guesses with the bonds half made, and refined the lowest, which it also tried at 24 other places. Another learned potential climbed from 32 copies of the lowest tops. DFT tried 3 of the lowest paths, and a lower one may exist. Moves between sites and conformers are taken to be faster than the step. One calculator jumped between all these structures, which is the likely cause of any warning on its trajectory's energy.", "known_errors": ["Against 15 barriers of small molecules on Ru, Rh, Ir and NiAl, derived from measurements (three are those of functionals that match molecular beams, one of them RPBE), the mean absolute error was 0.41 eV (46% of the mean size) in rev-vdW-DF2, 0.50 (55%) in r²SCAN+rVV10, 0.35 (39%) in optB88-vdW and 0.16 (18%) in RPBE. On average rev-vdW-DF2 put the 7 from the gas 0.56 eV (77%) too low, the 5 splittings on the surface 0.29 eV (31%) too low and the 3 recombinations 0.28 eV (22%) too high. In rev-vdW-DF2, 29 differences between them of over 0.2 eV (0.87 on average) were 58% off, and 86% had the right sign. So rev-vdW-DF2 missed our pass mark (0.2 eV and 25%, with differences under 50% off and 85% right in sign). RPBE met it. Trends between faces are barely tested. No measured case had a halogen, a precursor or a large ligand, or was on Mo or a silicide.", "A random 162 steps were searched again on PET-MAD alone, about three times as hard and from another seed. In rev-vdW-DF2 its top was over 0.1 eV lower (about 14% of a typical barrier) in 24, and that much higher in 11. Only 10 of the lower ones were converged saddles that lead to the products, and those were at most 0.5 eV lower.", "As a test of the program alone, VASP made r²SCAN+rVV10 single points on the same structures for 1099 steps of smaller fragments without spin. Its barriers differed from our DFT code's by a mean 0.004 eV (0.6% of their mean size), and by at most 0.03."], "outcome": "In DFT a rough band between a minimum of the reactants and one of the products showed no saddle above both, so the top is the highest minimum on it.", "top_above_the_reactants_eV": {"rev-vdW-DF2": 0.2, "r²SCAN+rVV10": 0.33, "optB88-vdW": 0.18, "RPBE": 0.21, "range": "0.15 eV, 65% of their mean size (0.15 eV without RPBE)"}, "reaction_energy_eV": {"rev-vdW-DF2": -0.53, "r²SCAN+rVV10": -0.62, "optB88-vdW": -0.48, "RPBE": -0.46, "range": "0.16 eV, 31% of their mean size (0.14 eV without RPBE)", "signs": "agree"}, "rates": {"about": "By transition-state theory, at kT/h over the highest in free energy of the top and the two sides, with no tunnelling, diffusion or count of equivalent paths. Where two fragments meet, a constant is per site, and is to be multiplied by both coverages. The adsorbate's atoms vibrate harmonically on a rigid slab, with imaginary modes and those under 50 cm⁻¹ raised to that, which understates the entropy of what is loosely bound.", "°C": [200, 300, 400], "forward": {"rev-vdW-DF2_zero_point_change_to_the_top_eV": -0.02, "rev-vdW-DF2_prefactor_over_the_top_at_300_°C_per_s": "7.7e+13", "log10_rate_constant_per_s": {"rev-vdW-DF2": [11.8, 12.2, 12.6], "r²SCAN+rVV10": [10.4, 11.1, 11.6], "optB88-vdW": [12.0, 12.4, 12.7], "RPBE": [11.7, 12.2, 12.5], "range": [1.6, 1.3, 1.1], "range_without_RPBE": [1.6, 1.3, 1.1]}}, "backward": {"rev-vdW-DF2_zero_point_change_to_the_top_eV": 0.01, "rev-vdW-DF2_prefactor_over_the_top_at_300_°C_per_s": "4.3e+14", "log10_rate_constant_per_s": {"rev-vdW-DF2": [6.6, 8.1, 9.2], "r²SCAN+rVV10": [4.3, 6.2, 7.6], "optB88-vdW": [7.4, 8.7, 9.7], "RPBE": [7.3, 8.7, 9.7], "range": [3.1, 2.5, 2.1], "range_without_RPBE": [3.1, 2.5, 2.1]}}}, "in_rev-vdW-DF2": {"apart": {"SiI2OC(CH3)(CHC(CH3)(O))*": "C to 1 Ni (×2); O to 1 Si; C to 1 Si; Si to 1 Si", "SiIOC(CH3)(CHC(CH3)(O))*": "C to 1 Si (×3); O to 1 Si; Si to 2 Si", "I*": "I to 1 Si"}, "along_the_path": {"before": {"eV_against_the_top_on_the_structures_mesh": 0.0, "parting_Si15–I17_Å": 2.83, "bonded": "O to 1 Si; C to 1 Si; Si to 1 Ni; I to 1 Si"}, "top": {"eV_against_the_top_on_the_structures_mesh": 0.0, "parting_Si15–I17_Å": 2.83, "bonded": "O to 1 Si; C to 1 Si; Si to 1 Ni; I to 1 Si"}, "after": {"eV_against_the_top_on_the_structures_mesh": -0.28, "parting_Si15–I17_Å": 4.99, "bonded": "O to 1 Si; C to 1 Si; Si to 1 Ni and 1 Si; I to 1 Si"}}, "at_the_top": {"bonds_to_the_slab_Å": {"O6–Si(s)": [1.7], "C9–Si(s)": [2.01], "Si15–Ni(s)": [2.19], "I17–Si(s)": [2.86]}, "own_bonds_Å": {"C1–C5": 1.49, "C5–O6": 1.39, "C5–C7": 1.35, "C7–C9": 1.51, "C9–C10": 1.53, "C9–O14": 1.46, "O14–Si15": 1.65, "Si15–I16": 2.49, "Si15–I17": 2.83}, "bader_charge_e": -1.39, "bader_charges_e": {"C1": 0.03, "C5": 0.47, "O6": -1.36, "C7": -0.03, "C9": -0.09, "C10": 0.03, "O14": -1.32, "Si15": 1.56, "I16": -0.46, "I17": -0.35}, "work_function_eV": {"clean": 4.92, "with_it": 4.84}, "d_band_centre_of_the_bonded_atoms_when_clean_eV": -2.01, "largest_move_of_a_slab_atom_Å": 0.23, "wavenumbers_cm-1": "11 26 36 52 59 67 81 97 125 137 161 189 206 227 235 270 300 331 355 413 417 488 501 591 621 747 785 866 911 933 998 1014 1019 1063 1135 1149 1283 1341 1356 1407 1410 1420 1428 1634 2893 2927 2972 2993 3019 3040 3065", "structure_Å": "C1 0.00 0.00 3.18; H2 0.10 -0.77 3.95; H3 0.84 -0.10 2.47; H4 0.10 1.00 3.64; C5 -1.30 -0.10 2.46; O6 -1.52 0.92 1.55; C7 -2.19 -1.10 2.66; H8 -1.91 -1.86 3.38; C9 -3.59 -1.25 2.14; C10 -4.49 -0.10 2.60; H11 -4.47 -0.05 3.70; H12 -5.53 -0.26 2.28; H13 -4.13 0.85 2.19; O14 -4.10 -2.46 2.77; Si15 -4.81 -3.71 1.96; I16 -6.68 -4.42 3.43; I17 -3.20 -5.99 2.41; Si(s) -1.21 0.62 -0.09; Si(s) -3.66 -1.46 0.14; Ni(s) -4.99 -3.45 -0.21; Si(s) -2.57 -7.44 0.03"}}, "notes": ["Whatever has over nine atoms other than H is in a wider cell than the rest. Each energy is taken against its own cell's clean slab.", "Another path has a saddle in rev-vdW-DF2, at +0.28 eV from this top."], "run_times": ["a search for a fragment's poses with the learned potential PET-MAD (137 atoms): 2,802 s on 16 vCPUs (Intel Xeon).", "a search for a step's saddles with the learned potential PET-MAD (137 atoms): 1,250 s on 16 vCPUs (Intel Xeon).", "rev-vdW-DF2 search for a saddle and its ends in our DFT code, with the learned potential PET-MAD choosing the steps, 2 runs (137 atoms): 1,098 to 2,424 s each on 16 vCPUs (Intel Xeon).", "rev-vdW-DF2 relaxation of a slab in our DFT code (120 atoms): 55 s on 16 vCPUs (AMD EPYC).", "rev-vdW-DF2 single point on a slab in our DFT code, with a search for lower electronic states, 3 runs (120 to 137 atoms): 33 to 1,033 s each on 16 vCPUs (AMD EPYC, Intel Xeon).", "r²SCAN+rVV10 single point on a slab in our DFT code, with a search for lower electronic states, 2 runs (120 to 137 atoms): 317 to 370 s each on 16 vCPUs (AMD EPYC).", "optB88-vdW single point on a slab in our DFT code, with a search for lower electronic states, 2 runs (120 to 137 atoms): 115 to 133 s each on 16 vCPUs (AMD EPYC).", "RPBE single point on a slab in our DFT code, with a search for lower electronic states, 2 runs (120 to 137 atoms): 73 to 119 s each on 16 vCPUs (AMD EPYC, Intel Xeon).", "searches for saddles and their ends with a learned potential, and not DFT (137 atoms): 24 s on one shared H100.", "rev-vdW-DF2 force constants of an adsorbate by finite differences in our DFT code, 3 runs (137 atoms): 745 to 2,226 s each on 16 vCPUs (AMD EPYC)."]}